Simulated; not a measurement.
{"formula": "Cs2HgTe", "space_group": "Fm-3m", "property": "relaxed structure and formation energy", "method": {"name": "r²SCAN+rVV10", "program": "our DFT code", "known_error": "On compounds with a large volume per atom in our tests, it missed measured formation enthalpies by 0.06 eV per atom and volumes by 1.7% on average. Its competing phases and elements may have used any of our builds. Put on one zero, their energies agreed within 0.13 meV per atom in nine of ten, but about one magnetic run in fifty ended in another state."}, "notes": ["A learned potential took the relaxation's first steps, and DFT finished it. No distortion of lower symmetry was looked for, except any that an order of spins or orbitals brings, so the crystal may be unstable against one.", "The values with spin–orbit coupling rest on a further run, with no atom moved. All the others leave it out. In our tests on six compounds, our DFT code and VASP differed by 0.01 eV per atom on average in the coupling's effect on the formation energy.", "The hull is built from a list of measured and predicted phases of these elements, in the same method. Most of those were relaxed by a learned potential and then loosely by DFT, which in a few left the potential's cell as it was.", "The formation energy is relative to bcc Cs, solid Hg and trigonal Te.", "Our list of phases has no other structure of this formula, so none was compared.", "The relaxed crystal is itself among the listed phases, one from the Materials Project.", "The gap in r²SCAN+rVV10 is typically 20 to 30% too narrow, by our tests.", "With spin–orbit coupling a gap in r²SCAN+rVV10 is usually too narrow, so it needn't be nearer the real one than the gap without."], "structure": {"cell": {"a": 8.855}, "sites": [["Cs", "8c", 0.25, 0.25, 0.25], ["Hg", "4a", 0, 0, 0], ["Te", "4b", 0.5, 0.5, 0.5]], "relaxed_in": "r²SCAN+rVV10", "before_relaxation": {"source": "a calculated one from the Materials Project", "space_group": "Fm-3m", "cell": {"a": 9.011}, "sites": [["Cs", "8c", 0.25, 0.25, 0.25], ["Hg", "4a", 0, 0, 0], ["Te", "4b", 0.5, 0.5, 0.5]]}}, "values": {"formation_energy_eV_per_atom": -0.935, "energy_above_hull_meV_per_atom": 12, "cohesive_energy_eV_per_atom": 2.14, "band_gap_eV": 2.08, "gap_is_direct": false, "least_direct_gap_eV": 2.31, "density_g_per_cm3": 5.68, "volume_Å3_per_atom": 43.39, "magnetic_order": "none", "formation_energy_with_spin_orbit_eV_per_atom": -0.916, "band_gap_with_spin_orbit_eV": 1.85, "least_direct_gap_with_spin_orbit_eV": 1.98, "dimensions_of_bonding": 3, "is_polar": false, "nearest_neighbours_Å": {"Cs–Hg": 3.83, "Cs–Te": 3.83}, "neighbours": {"Cs": "4 Te at 3.83 Å and 4 Hg at 3.83 Å [CsTe₄ tetrahedron]", "Hg": "8 Cs at 3.83 Å [cube]", "Te": "8 Cs at 3.83 Å [TeCs₈ cube]"}, "lowest_mixture_of_other_formulas": [{"formula": "Cs2Te", "space_group": "Pnma", "share_of_atoms": 0.62, "formation_energy_eV_per_atom": -1.257, "structure_is_from": "the Materials Project"}, {"formula": "CsHg11", "space_group": "Pm-3m", "share_of_atoms": 0.261, "formation_energy_eV_per_atom": -0.126, "structure_is_by_analogy": true}, {"formula": "Cs6HgTe4", "space_group": "P6_3mc", "share_of_atoms": 0.12, "formation_energy_eV_per_atom": -1.133, "structure_is_by_analogy": true}], "energy_above_that_mixture_meV_per_atom": 12}, "notes_on_the_results": {"notes": ["No moments survive from a start with parallel spins.", "The band gap is indirect, from L to a point near k = (0.48, 0, 0). The least direct gap lies at a point near k = (0.48, 0, 0). Here k is in the reciprocal axes of the conventional cell."]}, "run_times": {"relaxation_and_ground_state": ["Our DFT code, r²SCAN+rVV10 single point, 2 runs (4 atoms, 4×4×4 k-mesh): 7 s and 10 s (spin-polarised) on 4 vCPUs (Intel Xeon).", "Our DFT code, r²SCAN+rVV10 relaxation, 2 runs (4 atoms): 7 s (6×6×6 k-mesh, 2 steps) and 10 s (4×4×4 k-mesh, 4 steps) on 4 vCPUs (Intel Xeon).", "Our DFT code, r²SCAN+rVV10 single point with band energies, 3 runs (4 atoms, 4×4×4 k-mesh): from 4 s (bands at 33 k-points) to 4 s (bands at 21 k-points) on 4 vCPUs, summing to 12 s.", "Our DFT code, r²SCAN+rVV10+SOC single point with band energies, 2 runs (4 atoms, 4×4×4 k-mesh): 13 s (with a search for the band edges over many further k-points) and 15 s (bands at 10 k-points) on 4 vCPUs (Intel Xeon).", "Together these used 4.9 vCPU-minutes."]}}